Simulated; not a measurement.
{"subject": "A step of wet etching: the Si–N bond of Si(OH)₃–NHSiH₃, attacked in water by H₂PO₄⁻, with 3 further water molecules", "context": "The cluster is a free molecule that stands for one site of silicon nitride, with no lattice to hold it. The etchant is met in hot phosphoric acid. Clusters and etchants are crossed systematically, so this needn't be a workable etch, and one step's rate isn't a film's etch rate.", "cluster_smiles": "O[Si:1](O)(O)[NH:2][SiH3]", "etchant_smiles": "[O-:3]P(O)(O)=O", "numbered_atoms": "1 is the centre, 2 leaves it, and 3 or an atom like it attacks. Protons on N, O, S and halogens are free to move, so the names are of the starting forms.", "total_charge": -1, "method": {"search": "A learned potential (OrbMol-v2), with a correction for the solvent that we fitted to DFT, searched at random for the complexes, intermediates and saddles, with protons passing directly or by way of the other molecules. It kept only paths on which the named etchant breaks the named bond, though a water may bind the centre too, and which leave the cluster's other bonds whole. So an attack by another of the molecules, on another bond or on a capping group may be faster. Most of that search ran on a quicker network that we taught to copy the potential, which then refined the lowest. All structures are closed shells, so no path by way of radicals, or of the solid's own electrons and holes, was searched.", "structures_and_vibrations": "B3LYP-D4 in PySCF, in a C-PCM continuum of water with SMD's radii (but at least 2 Å for metals), then converged the lowest candidates, followed each saddle downhill to both its ends by relaxations in short steps, and gave the vibrations, by differences of its forces. Its basis is def2-SVP on H to F, and def2-TZVP on heavier atoms without the main groups' f functions, with diffuse functions on N, chalcogens and halogens. Every structure, vibration and energy here is from DFT or beyond. ", "energies": "Final energies are single points by PySCF, in the def2-TZVPD basis with density fitting, in SMD's continuum of water at 25 °C, with SMD18's radii for Br and I and at least 2 Å for each metal. Elements past Kr have def2's scalar-relativistic core potentials, and there is no other relativity, no spin–orbit coupling and no counterpoise correction. The second continuum is C-PCM, with 1.2 times the van der Waals radii (1.32 Å for H, and at least 2.4 Å for metals) and no surface tensions. The values in a vacuum are on the same structures. There most ions with two or more negative charges don't bind their last electrons, which only the basis holds in. CCSD(T) is a composite estimate of its basis limit in a vacuum, with ωB97M-V's solvation energy added: Hartree–Fock in quadruple zeta, MP2's correlation extrapolated from triple and quadruple zeta (both by PySCF), and Psi4's DLPNO-CCSD(T) less its local MP2 in triple zeta, with its normal cut-offs, but for a tight one on pairs and looser ones on triples. The bases are jun-cc-pV(n+d)Z for H, B to F and Al to Cl, cc-pwCVnZ for the d block, and aug-cc-pwCVnZ less its highest diffuse shell for the heavier p block, with core potentials from Cu on. The d block's outer cores and the heavier p block's d shells are correlated, and other cores are frozen. On 14 small reactions of ours, the local approximation was 0.014 eV (0.6% of their mean size) from canonical CCSD(T) on average, and at most 0.04 eV (3%), and bound every complex a little too weakly.", "charges_and_bond_orders": "Charges, Wiberg's bond orders (both in intrinsic atomic orbitals) and frontier levels are ωB97M-V's in SMD. Atoms are numbered by their lines in that point's own structure, and angles are in degrees.", "free_energies": "A free energy adds to each method's energy the zero-point and thermal terms of a rigid rotor and harmonic oscillator, with Grimme's free-rotor entropy for soft modes, at 1 mol/L. Each state is the lowest arrangement that was found for it, with no symmetry number or entropy of conformers, so values are for one bond. Changes of conformer and of hydrogen bonds, the moves of protons away from an intermediate's centre or within the reactants' and products' complexes, and a metal's uptake of water are all taken to be fast.", "barriers_and_rates": "The barrier is the largest rise in free energy along the path, from the separate reactants, their complex, or any intermediate that is reached before that rise's top. B3LYP-D4, with estimated thermal terms, judges which minima off the path are so reached. But where such a minimum seemed deep enough to raise the barrier, and its way in lay within about 30 kJ/mol of that top, ωB97M-V at 25 °C settles it for all methods. Every method's barrier is along the path that is lowest by ωB97M-V, which needn't be its own lowest. Rates are Eyring's, with no tunnelling or recrossing. The continuum is that of pure water at 25 °C at every temperature, which is a rough stand-in for a hot or concentrated bath, and its own entropy is counted in the energy. Bringing molecules together costs a gas's entropy here, so a barrier from the separate reactants probably grows too fast with temperature, by roughly 15 kJ/mol in 100 K, and these rates give no reliable activation energy."}, "known_errors": "These calculations missed their check against measurements, in every method. On 31 measured rates of molecules in water, ωB97M-V's barriers are 13 kJ/mol (17%) off on average, which is over a hundredfold in rate. It orders 49 of 53 clearly different pairs of molecules' rates rightly, but its differences are about as far off as the measured ones are large. Against 19 etch rates of Si, Ge and their compounds, each taken as one site's barrier, it's 27 kJ/mol (30%) off, and orders only 16 of 21 clear pairs rightly, so it doesn't predict selectivities. Its 22 activation energies are 30 kJ/mol (51%) too low on average. No molecule tested an oxidation, fluoride's attack on Si, or any bond of Si or Ge but Si–O, and nothing tested HfO₂, ZrO₂, a low-k film or any III–V compound but AlN. For Si–N bonds, ωB97M-V's barriers are 38 kJ/mol (40%) too low on average against six etch rates of silicon nitride, and they wrongly make it faster than silica in dilute HF. In our own tests, three new searches in place of the one, with an earlier and less thorough way of following them up, moved 102 barriers by 4 kJ/mol (6%) on average, 13 of them by over 10, and by at most 26. Converging and vibrating the structures again in a triple-zeta basis on every atom moved 21 smaller cases' barriers by 1.2 kJ/mol (1.4%) on average, and by at most 4. The forces leave out the grid's response. Adding it, on a finer grid, moved 34 structures' free energies by 0.3 kJ/mol on average (0.4% of a typical barrier), and by at most 3.", "separate_reactants": {"about": "The zero of every level is the cluster alone at 1 mol/L, and the etchant together with its waters at 1 mol/L, each in the continuum.", "cluster": {"centre": "Si2", "centre's_charge": 1.91, "centre's_neighbours": [{"atoms": "Si2–N5", "group": "NH(Si), which leaves", "length_ang": 1.702, "bond_order": 0.78, "charge": -1.22, "hydrogen_bonds_accepted": 0}, {"atoms": "Si2–O1", "group": "OH", "length_ang": 1.643, "bond_order": 0.74, "charge": -0.91, "hydrogen_bonds_accepted": 0, "angle_from_the_leaving_atom": 114}, {"atoms": "Si2–O3", "group": "OH", "length_ang": 1.643, "bond_order": 0.74, "charge": -0.91, "hydrogen_bonds_accepted": 0, "angle_from_the_leaving_atom": 103}, {"atoms": "Si2–O4", "group": "OH", "length_ang": 1.643, "bond_order": 0.74, "charge": -0.91, "hydrogen_bonds_accepted": 0, "angle_from_the_leaving_atom": 115}], "highest_filled_eV": -9.897, "lowest_empty_eV": 0.642}, "etchant_with_its_waters": {"molecules": "H₂PO₄⁻ + 3 H₂O", "highest_filled_eV": -10.132}}, "mechanism": "associative: the centre takes a new group, and the bond breaks afterwards", "lowest_path_found": [{"point": "the reactants' complex", "molecules": "Si₂H₇NO₃ + H₂PO₄⁻ + 3 H₂O", "free_energy_at_25_C_kJ_per_mol": {"ωB97M-V": 4.7, "PBE0-D3(BJ)": -2.3, "r²SCAN-D4": -3.1, "LC-ωPBE-D3(BJ)": 3.3, "ωB97M-V in C-PCM": -3.6}, "energy_without_thermal_terms_by_ωB97M-V_kJ_per_mol": -54.9, "centre": "Si2", "centre's_charge": 1.88, "centre's_neighbours": [{"atoms": "Si2–N5", "group": "NH(Si), which leaves", "length_ang": 1.707, "bond_order": 0.78, "charge": -1.2, "hydrogen_bonds_accepted": 0}, {"atoms": "Si2–O1", "group": "OH", "length_ang": 1.66, "bond_order": 0.7, "charge": -0.9, "hydrogen_bonds_accepted": 1, "angle_from_the_leaving_atom": 114}, {"atoms": "Si2–O3", "group": "OH", "length_ang": 1.64, "bond_order": 0.75, "charge": -0.94, "hydrogen_bonds_accepted": 0, "angle_from_the_leaving_atom": 105}, {"atoms": "Si2–O4", "group": "OH", "length_ang": 1.629, "bond_order": 0.78, "charge": -0.94, "hydrogen_bonds_accepted": 0, "angle_from_the_leaving_atom": 109}]}, {"point": "saddle 1", "what": "Between the two ends of its descents, Si2–O7 forms and H27 moves from O11 to O3.", "unstable_mode_per_cm": "150i", "that_mode_mostly_changes": ["Si2–O7"], "free_energy_at_25_C_kJ_per_mol": {"ωB97M-V": 60.9, "PBE0-D3(BJ)": 58.1, "r²SCAN-D4": 53.9, "LC-ωPBE-D3(BJ)": 58.0, "ωB97M-V in C-PCM": 59.7}, "energy_without_thermal_terms_by_ωB97M-V_kJ_per_mol": -6.6, "centre": "Si2", "centre's_charge": 1.82, "centre's_neighbours": [{"atoms": "Si2–N5", "group": "NH₂(Si), which leaves", "length_ang": 1.892, "bond_order": 0.48, "charge": -0.95, "hydrogen_bonds_accepted": 0}, {"atoms": "Si2–O1", "group": "OH", "length_ang": 1.652, "bond_order": 0.74, "charge": -0.91, "hydrogen_bonds_accepted": 0, "angle_from_the_leaving_atom": 93}, {"atoms": "Si2–O3", "group": "O", "length_ang": 1.594, "bond_order": 0.9, "charge": -1.03, "hydrogen_bonds_accepted": 3, "angle_from_the_leaving_atom": 101}, {"atoms": "Si2–O4", "group": "OH", "length_ang": 1.655, "bond_order": 0.72, "charge": -0.91, "hydrogen_bonds_accepted": 0, "angle_from_the_leaving_atom": 92}, {"atoms": "Si2–O7", "group": "O(P)", "length_ang": 2.296, "bond_order": 0.23, "charge": -1.05, "hydrogen_bonds_accepted": 0, "angle_from_the_leaving_atom": 170}], "other_changing_bonds": [{"atoms": "O3–H27", "length_ang": 1.558, "bond_order": 0.17}, {"atoms": "O11–H27", "length_ang": 1.025, "bond_order": 0.66}]}, {"point": "intermediate 1", "what": "an adduct", "molecules": "Si₂H₉PNO₇⁻ + 3 H₂O", "free_energy_at_25_C_kJ_per_mol": {"ωB97M-V": 0.0, "PBE0-D3(BJ)": 0.8, "r²SCAN-D4": -4.1, "LC-ωPBE-D3(BJ)": -2.5, "ωB97M-V in C-PCM": 0.5}, "energy_without_thermal_terms_by_ωB97M-V_kJ_per_mol": -75.1, "centre": "Si2", "centre's_charge": 1.85, "centre's_neighbours": [{"atoms": "Si2–N5", "group": "NH₂(Si), which leaves", "length_ang": 2.017, "bond_order": 0.38, "charge": -0.94, "hydrogen_bonds_accepted": 0}, {"atoms": "Si2–O1", "group": "OH", "length_ang": 1.663, "bond_order": 0.72, "charge": -0.94, "hydrogen_bonds_accepted": 0, "angle_from_the_leaving_atom": 86}, {"atoms": "Si2–O3", "group": "OH", "length_ang": 1.66, "bond_order": 0.71, "charge": -0.93, "hydrogen_bonds_accepted": 0, "angle_from_the_leaving_atom": 85}, {"atoms": "Si2–O4", "group": "OH", "length_ang": 1.674, "bond_order": 0.7, "charge": -0.92, "hydrogen_bonds_accepted": 0, "angle_from_the_leaving_atom": 85}, {"atoms": "Si2–O10", "group": "O(P)", "length_ang": 1.766, "bond_order": 0.55, "charge": -1.0, "hydrogen_bonds_accepted": 0, "angle_from_the_leaving_atom": 177}]}, {"point": "saddle 2", "what": "Between the two ends of its descents, Si2–N5 breaks.", "unstable_mode_per_cm": "71i", "that_mode_mostly_changes": ["Si2–N5"], "free_energy_at_25_C_kJ_per_mol": {"ωB97M-V": 4.2, "PBE0-D3(BJ)": 6.7, "r²SCAN-D4": 0.0, "LC-ωPBE-D3(BJ)": 6.9, "ωB97M-V in C-PCM": -0.2}, "energy_without_thermal_terms_by_ωB97M-V_kJ_per_mol": -53.9, "centre": "Si2", "centre's_charge": 1.91, "centre's_neighbours": [{"atoms": "Si2–N5", "group": "NH₂(Si), which leaves", "length_ang": 2.718, "bond_order": 0.11, "charge": -1.0, "hydrogen_bonds_accepted": 0}, {"atoms": "Si2–O1", "group": "OH", "length_ang": 1.642, "bond_order": 0.75, "charge": -0.93, "hydrogen_bonds_accepted": 0, "angle_from_the_leaving_atom": 77}, {"atoms": "Si2–O3", "group": "OH", "length_ang": 1.632, "bond_order": 0.77, "charge": -0.94, "hydrogen_bonds_accepted": 0, "angle_from_the_leaving_atom": 77}, {"atoms": "Si2–O4", "group": "OH", "length_ang": 1.643, "bond_order": 0.74, "charge": -0.9, "hydrogen_bonds_accepted": 0, "angle_from_the_leaving_atom": 77}, {"atoms": "Si2–O10", "group": "O(P)", "length_ang": 1.686, "bond_order": 0.64, "charge": -1.0, "hydrogen_bonds_accepted": 0, "angle_from_the_leaving_atom": 179}]}, {"point": "the products' complex", "molecules": "SiH₄PO₇⁻ + SiH₅N + 3 H₂O", "free_energy_at_25_C_kJ_per_mol": {"ωB97M-V": -26.5, "PBE0-D3(BJ)": -32.4, "r²SCAN-D4": -38.0, "LC-ωPBE-D3(BJ)": -28.6, "ωB97M-V in C-PCM": -30.3}, "energy_without_thermal_terms_by_ωB97M-V_kJ_per_mol": -88.2, "centre": "Si2", "centre's_charge": 1.94, "centre's_neighbours": [{"atoms": "Si2–N5", "group": "NH₂(Si), which leaves", "length_ang": 4.737, "bond_order": 0, "charge": -0.99, "hydrogen_bonds_accepted": 1}, {"atoms": "Si2–O1", "group": "OH", "length_ang": 1.628, "bond_order": 0.78, "charge": -0.94, "hydrogen_bonds_accepted": 0}, {"atoms": "Si2–O3", "group": "OH", "length_ang": 1.637, "bond_order": 0.75, "charge": -0.92, "hydrogen_bonds_accepted": 0}, {"atoms": "Si2–O4", "group": "OH", "length_ang": 1.622, "bond_order": 0.79, "charge": -0.94, "hydrogen_bonds_accepted": 0}, {"atoms": "Si2–O7", "group": "O(P)", "length_ang": 1.647, "bond_order": 0.67, "charge": -1.0, "hydrogen_bonds_accepted": 0}]}], "barrier": {"at_25_C_kJ_per_mol": {"ωB97M-V": 60.9, "PBE0-D3(BJ)": 60.3, "r²SCAN-D4": 57.0, "LC-ωPBE-D3(BJ)": 58.0, "ωB97M-V in C-PCM": 63.4}, "range_over_the_methods_kJ_per_mol": 6.4, "that_range_as_percent_of_ωB97M-V's_barrier": 11, "by_ωB97M-V_it_runs": "from the separate reactants to saddle 1", "its_parts_by_ωB97M-V_kJ_per_mol": {"energy_in_a_vacuum": -57.9, "the_continuum": 51.3, "zero_point_energy": 12.0, "thermal_enthalpy": -2.0, "minus_T_times_entropy": 57.5}, "the_same_rise_by_the_structures'_B3LYP-D4_kJ_per_mol": 57.5}, "rates": [{"celsius": 25, "barrier_by_ωB97M-V_kJ_per_mol": 60.9, "log10_of_the_rate_per_second_with_1_mol_per_L_of_etchant": {"ωB97M-V": 2.1, "PBE0-D3(BJ)": 2.2, "r²SCAN-D4": 2.8, "LC-ωPBE-D3(BJ)": 2.6, "ωB97M-V in C-PCM": 1.7}, "log10_of_the_dilute_rate_constant_from_the_separate_reactants_by_ωB97M-V_L_per_mol_s": 2.1}, {"celsius": 80, "barrier_by_ωB97M-V_kJ_per_mol": 72.0, "log10_of_the_rate_per_second_with_1_mol_per_L_of_etchant": {"ωB97M-V": 2.2, "PBE0-D3(BJ)": 2.6, "r²SCAN-D4": 3.2, "LC-ωPBE-D3(BJ)": 2.6, "ωB97M-V in C-PCM": 2.4}}, {"celsius": 160, "barrier_by_ωB97M-V_kJ_per_mol": 88.4, "log10_of_the_rate_per_second_with_1_mol_per_L_of_etchant": {"ωB97M-V": 2.3, "PBE0-D3(BJ)": 2.6, "r²SCAN-D4": 3.1, "LC-ωPBE-D3(BJ)": 2.6, "ωB97M-V in C-PCM": 2.4}}], "net_reaction": {"about": "That bond's reaction with the neutral reagent, between separate molecules in the continuum with no explicit water, each at 1 mol/L but for water, which is pure. Against eight measured equilibria, ωB97M-V's net reactions are 28 kJ/mol (109%) too favourable for the four in which HF replaces a borate's OH, and 6 (47%) off on average for the rest.", "smiles": "O=P(O)(O)O + O[Si](O)(O)N[SiH3] >> N[SiH3] + O=P(O)(O)O[Si](O)(O)O", "free_energy_at_25_C_kJ_per_mol": {"ωB97M-V": -30.0, "PBE0-D3(BJ)": -28.2, "r²SCAN-D4": -32.0, "LC-ωPBE-D3(BJ)": -28.0, "CCSD(T)": -30.6, "ωB97M-V in C-PCM": -35.9}, "energy_without_thermal_terms_by_ωB97M-V_kJ_per_mol": -33.7}, "other_saddles_or_held_points": {"about": "These are the structures' own B3LYP-D4 energies, with no thermal terms, above the reactants' complex. None is on the paths above.", "list": [{"between": ["the reactants' complex", "an adduct"], "is_a_saddle": true, "energy_kJ_per_mol": 43.4, "changing_bonds_ang": ["Si–O 2.25"]}, {"between": ["intermediate 1", "an adduct"], "is_a_saddle": true, "energy_kJ_per_mol": 50.4, "changing_bonds_ang": ["O–H 1.33", "O–H 1.20", "O–H 1.11", "O–H 1.22"]}, {"between": ["intermediate 1", "an adduct"], "is_a_saddle": true, "energy_kJ_per_mol": 51.7, "changing_bonds_ang": ["O–H 1.21", "O–H 1.22"]}, {"between": ["the reactants' complex", "an adduct"], "is_a_saddle": true, "energy_kJ_per_mol": 52.2, "changing_bonds_ang": ["Si–O 2.35"]}, {"between": ["intermediate 1", "an adduct"], "is_a_saddle": true, "energy_kJ_per_mol": 66.0, "changing_bonds_ang": ["N–H 1.61", "O–H 1.53", "O–H 1.03", "O–H 1.29", "O–H 1.14", "O–H 1.05"]}]}, "starts_in_the_search": 8972, "series": ["Si–NHSiH₃, with NH₂ or OH on the centre, in which what changes is the number of OH groups on the centre", "Si–NHSiH₃, with OH or F on the centre, in which what changes is the number of F groups on the centre", "Si(OH)–NHSiH₃, with OH or NHSiH₃ on the centre, in which what changes is the number of NHSiH₃ groups on the centre", "Si(OH)₃ bound to N, in which what changes is the group that leaves", "Si(OH)₃ bound to SiH₃ through a bridge, in which what changes is the bridge", "Si(OH)₃–NHSiH₃ with each etchant"], "structures_ang": {"the separate cluster": ["O 0.000 -0.064 -2.437", "Si -0.489 0.270 -0.905", "O 0.130 1.678 -0.326", "O -2.114 0.338 -1.137", "N 0.019 -0.865 0.258", "Si 0.918 -0.615 1.723", "H 0.947 -0.204 -2.588", "H -0.049 2.507 -0.793", "H -2.675 0.465 -0.358", "H -0.240 -1.836 0.075", "H 2.266 -0.049 1.460", "H 1.068 -1.937 2.377", "H 0.219 0.311 2.650"], "the reactants' complex": ["O 0.523 -0.321 -1.209", "Si 0.019 1.247 -1.003", "O -0.392 1.454 0.571", "O -1.200 1.475 -2.059", "N 1.234 2.410 -1.298", "Si 2.244 3.234 -0.155", "O -3.310 -1.399 0.238", "P -1.999 -1.816 0.831", "O -1.295 -0.809 1.713", "O -2.284 -3.169 1.645", "O -0.990 -2.317 -0.303", "O 2.650 -0.922 0.272", "O -3.151 -0.349 -2.244", "O 1.239 -1.257 2.560", "H 1.360 -0.554 -0.709", "H -0.746 0.656 1.045", "H -1.910 0.779 -2.145", "H -0.430 -1.584 -0.691", "H 2.905 2.280 0.774", "H 1.490 4.209 0.676", "H 3.283 3.965 -0.921", "H 1.284 -2.156 2.918", "H -1.513 -3.509 2.130", "H 1.430 2.618 -2.278", "H 2.193 -1.055 1.145", "H -3.234 -0.761 -1.343", "H -2.898 -1.077 -2.831", "H 3.204 -0.135 0.395", "H 0.295 -1.138 2.276"], "saddle 1": ["O 0.000 0.781 2.393", "Si -0.336 -0.075 1.020", "O -0.017 0.544 -0.413", "O -1.416 -1.324 1.141", "N 1.144 -1.231 1.244", "Si 1.232 -2.684 0.162", "O -2.270 1.159 1.103", "P -2.701 2.164 0.043", "O -3.559 3.304 0.476", "O -3.489 1.383 -1.120", "O -1.368 2.702 -0.655", "O 3.552 0.227 0.690", "O -1.745 -0.309 -2.270", "O 2.288 0.683 -1.662", "H -0.668 1.462 2.568", "H -1.927 -1.251 -2.133", "H -2.336 -1.022 1.077", "H 1.173 -1.542 2.224", "H 2.660 -3.047 0.050", "H 0.674 -2.311 -1.150", "H 0.460 -3.759 0.810", "H 2.022 -0.673 1.120", "H -2.925 0.690 -1.572", "H 3.228 0.440 -0.223", "H 4.293 -0.385 0.562", "H -1.024 -0.083 -1.616", "H -0.696 1.929 -0.641", "H 1.392 0.649 -1.207", "H 2.358 1.579 -2.023"], "intermediate 1": ["O 1.244 0.596 0.485", "Si -0.419 0.619 0.480", "O -1.223 1.772 -0.402", "O -1.250 -0.245 1.649", "N -0.257 2.051 1.892", "Si 0.146 3.699 1.298", "O -0.048 -0.919 -3.174", "P 0.234 -1.425 -1.783", "O 1.690 -1.385 -1.345", "O -0.631 -0.658 -0.722", "O -0.318 -2.926 -1.725", "O -1.719 1.191 -3.049", "O 2.294 -2.752 0.913", "O -0.163 -3.906 0.753", "H 1.619 -0.063 -0.144", "H -1.424 1.544 -1.343", "H -1.514 -1.125 1.345", "H -1.146 2.077 2.404", "H 1.072 3.602 0.156", "H 0.809 4.419 2.412", "H -1.113 4.382 0.946", "H 2.125 -2.238 0.079", "H 0.433 1.726 2.578", "H -1.096 0.423 -3.167", "H -1.370 1.891 -3.620", "H 0.722 -3.506 0.961", "H 2.386 -2.079 1.604", "H -0.293 -3.324 -0.804", "H -0.793 -3.440 1.324"], "saddle 2": ["O 1.338 0.413 0.057", "Si -0.236 0.838 -0.140", "O -0.503 2.184 -1.024", "O -1.180 0.741 1.201", "N 0.757 2.804 1.452", "Si 0.863 2.336 3.121", "O -0.263 -1.122 -3.454", "P -0.227 -1.552 -2.016", "O 1.128 -1.906 -1.437", "O -0.852 -0.405 -1.098", "O -1.254 -2.753 -1.847", "O -0.685 1.558 -3.659", "O 1.108 -2.951 1.077", "O -1.531 -3.464 0.683", "H 1.539 -0.429 -0.415", "H -0.582 2.014 -2.002", "H -1.778 -0.023 1.217", "H 1.638 2.938 0.954", "H 1.385 0.952 3.214", "H -0.494 2.418 3.708", "H 1.765 3.202 3.934", "H 1.179 -2.578 0.160", "H 0.150 3.599 1.248", "H -0.516 0.579 -3.656", "H 0.040 1.939 -4.177", "H -0.601 -3.275 0.975", "H 1.284 -2.198 1.663", "H -1.391 -3.044 -0.892", "H -2.082 -2.815 1.148"], "the products' complex": ["O 1.758 1.184 1.982", "Si 0.404 1.432 1.112", "O -0.786 2.077 2.032", "O 0.612 2.514 -0.077", "N -3.393 -1.103 -0.150", "Si -3.585 0.305 -1.183", "O -0.111 -0.021 0.533", "P 0.177 -1.169 -0.551", "O 1.511 -1.808 -0.244", "O -0.957 -2.223 -0.220", "O 0.007 -0.589 -1.926", "O 1.796 1.460 -2.228", "O 2.499 -1.376 2.226", "O 3.629 -0.125 -0.829", "H 2.050 0.244 2.143", "H -0.927 1.711 2.917", "H 1.088 2.207 -0.902", "H -4.035 -1.871 -0.367", "H -3.327 -0.126 -2.576", "H -4.947 0.897 -1.111", "H -2.598 1.319 -0.754", "H 1.127 0.732 -2.283", "H -1.899 -1.815 -0.226", "H 2.565 1.008 -1.810", "H -3.492 -0.904 0.850", "H 2.120 -1.658 1.352", "H 1.991 -1.861 2.894", "H 3.814 0.321 0.011", "H 2.907 -0.765 -0.614"]}, "run_times": ["search by a learned potential (OrbMol-v2) plus a model of solvation (29 atoms): 760 s on 32 vCPUs (AMD EPYC).", "convergence of saddles, with the descents to their ends, by B3LYP-D4 in C-PCM water, in PySCF, 8 runs (29 atoms): 657 to 1,273 s each on 16 vCPUs (AMD EPYC, Intel Xeon).", "relaxation of the lowest candidates by B3LYP-D4 in C-PCM water, in PySCF, 3 runs (29 atoms): 421 to 612 s each on 16 vCPUs (AMD EPYC).", "vibrations by B3LYP-D4 in C-PCM water, in PySCF, 6 runs (29 atoms): 594 to 1,059 s each on 32 vCPUs (AMD EPYC, Intel Xeon).", "def2-TZVPD single points in PySCF, in four functionals in SMD water, and in ωB97M-V also in C-PCM and a vacuum, 10 runs (29 atoms): 559 to 999 s each on 8 vCPUs (AMD EPYC, Intel Xeon).", "search by a learned potential (OrbMol-v2) plus a model of solvation, 3 runs (13 to 16 atoms): 157 to 438 s each on 16 vCPUs (AMD EPYC).", "relaxation of the lowest candidates by B3LYP-D4 in C-PCM water, in PySCF, 4 runs (7 to 16 atoms): 19 to 199 s each on 4 vCPUs (AMD EPYC).", "vibrations by B3LYP-D4 in C-PCM water, in PySCF, 3 runs (7 to 13 atoms): 32 to 272 s each on 4 vCPUs (AMD EPYC).", "vibrations by B3LYP-D4 in C-PCM water, in PySCF, 2 runs (14 to 16 atoms): 196 to 207 s each on 16 vCPUs (AMD EPYC).", "search by a learned potential (OrbMol-v2) plus a model of solvation, 2 runs (7 to 8 atoms): 22 to 161 s each on 4 vCPUs (AMD EPYC).", "relaxation of the lowest candidates by B3LYP-D4 in C-PCM water, in PySCF (14 atoms): 173 s on 8 vCPUs (Intel Xeon).", "def2-TZVPD single points in PySCF, in four functionals in SMD water, and in ωB97M-V also in C-PCM and a vacuum, 5 runs (7 to 16 atoms): 45 to 262 s each on 4 vCPUs (AMD EPYC)."]}